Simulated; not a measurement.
{"material": "amorphous SiZrO₄ on 4H-SiC", "family": "amorphous insulators on GaN and silicon carbide", "design": {"channel": "4H-SiC", "host": "Zr", "guest": "Si", "share": 0.5, "nitrogen": 0}, "what": "one periodic stack of amorphous SiZrO₄ and 4H-SiC(0001), with two interfaces", "formula": "Zr17C120H24O80Si137", "method": "Quenched from the melt with the learned potential PET-MAD, and partly relaxed in r²SCAN with the channel's inner planes held. The barriers use this stack's line-up, HSE06 edges for the channel, and dielectric-dependent PBE0 edges for the vibrating glass. The channel is two mirrored halves, whose backs are capped with hydrogen and face each other across a gap.", "check_against_measurements": {"summary": "Barriers for holes were compared with 18 photoemission values from three groups, mostly of simple oxides on GaN. A change of insulator within one group's values was 0.63 eV off, against 1.03 eV for predicting no change, but among the metal oxides alone it was hardly better than predicting no change. Barriers for electrons failed the same check (1.6 eV off, no better than no change), and oxynitrides, the interface's own dipole and the other properties are unchecked.", "properties": {"barrier for holes": {"bar": "missed, with an error in a change of 0.63 eV, where 0.5 was allowed and predicting no change gives 1.03", "least_change_taken_as_resolved": "0.65 eV"}}, "failed": {"barrier for electrons": "an error in a change of 1.63 eV, against a bar of 0.50 and 1.60 for predicting no change"}}, "known_limit": "Against 12 measured cases on GaN and SiC, ten of this method's conduction edges were within about 0.8 eV, as often high as low. MgO's was about 3 eV too low, and that of an oxide of Al and Ti 1.5 eV too high. So a change in the barrier for electrons between insulators was no better than predicting none.", "caveats": ["By our own rule, a cell is partly crystallised if its cations' strongest Bragg peak is over half a perfect crystal's. Glassy ones have 0.15 to 0.4 of it, and some lie between.", "The hybrid's gaps of these glasses can miss those of real films by about 2 eV either way. Silica's is 9.9 eV against a measured 8.9 (Afanas'ev and Stesmans, 2000), and MgO's barriers on GaN are 2.3 eV for holes and 0.1 for electrons, against a measured 1.2 and 2.8 (Supardan and colleagues, 2019)."], "against_photoemission": "This very pair wasn't compared. In the check's SiO₂ on 4H-SiC, the insulator's conduction edge over the channel's valence edge is 0.13 eV above one group's measured value, and the barrier for holes is 0.88 eV above one group's measured value. This design may miss by another amount.", "quench_ps": 13.8, "partly_crystallised": false, "strongest_bragg_peak_of_the_cations": 0.266, "barriers_ev": {"electrons": 1.118, "holes": 3.054}, "r2scan_gap_at_one_k_point_ev": 2.706, "largest_force_left_ev_angstrom": 0.079, "structure_from_learned_potential": {"lattice_angstrom": [[9.228, 5.328, 0.0], [-9.228, 5.328, 0.0], [0.0, 0.0, 44.958]], "sites_fractional": [["Si", 0.0009, 0.4949, 0.6089], ["Si", 0.1648, 0.8332, 0.6083], ["Si", 0.996, 0.9974, 0.6104], ["Si", 0.1715, 0.3315, 0.6074], ["Si", 0.3293, 0.6639, 0.6114], ["Si", 0.3283, 0.1622, 0.6084], ["Si", 0.5022, 0.4995, 0.6095], ["Si", 0.6721, 0.8329, 0.6114], ["Si", 0.4973, 0.9945, 0.6111], ["Si", 0.6631, 0.3302, 0.6103], ["Si", 0.8324, 0.66, 0.6114], ["Si", 0.8375, 0.1627, 0.6102], ["C", 0.165, 0.6643, 0.5955], ["C", 0.3343, 0.998, 0.5953], ["C", 0.1629, 0.1612, 0.5947], ["C", 0.3363, 0.5019, 0.5957], ["C", 0.5006, 0.8293, 0.5976], ["C", 0.4987, 0.3309, 0.5955], ["C", 0.6693, 0.6661, 0.5964], ["C", 0.8317, 0.9971, 0.5952], ["C", 0.6668, 0.1637, 0.5977], ["C", 0.8326, 0.495, 0.5962], ["C", 0.9961, 0.8302, 0.5963], ["C", 0.0013, 0.3303, 0.5951], ["Si", 0.1664, 0.6661, 0.5536], ["Si", 0.3339, 0.9997, 0.5535], ["Si", 0.1654, 0.1652, 0.5532], ["Si", 0.3343, 0.5011, 0.5537], ["Si", 0.5002, 0.8324, 0.5546], ["Si", 0.5, 0.3331, 0.5536], ["Si", 0.6675, 0.6671, 0.5541], ["Si", 0.8328, 0.9993, 0.5536], ["Si", 0.6665, 0.166, 0.5544], ["Si", 0.833, 0.4993, 0.5539], ["Si", 0.9986, 0.8326, 0.554], ["Si", 0.9998, 0.3326, 0.5534], ["C", 0.1667, 0.5, 0.5397], ["C", 0.3333, 0.8333, 0.5397], ["C", 0.1667, 1.0, 0.5397], ["C", 0.3333, 0.3333, 0.5397], ["C", 0.5, 0.6667, 0.5397], ["C", 0.5, 0.1667, 0.5397], ["C", 0.6667, 0.5, 0.5397], ["C", 0.8333, 0.8333, 0.5397], ["C", 0.6667, 1.0, 0.5397], ["C", 0.8333, 0.3333, 0.5397], ["C", 0.0, 0.6667, 0.5397], ["C", 0.0, 0.1667, 0.5397], ["Si", 0.1667, 0.5, 0.4975], ["Si", 0.3333, 0.8333, 0.4975], ["Si", 0.1667, 1.0, 0.4975], ["Si", 0.3333, 0.3333, 0.4975], ["Si", 0.5, 0.6667, 0.4975], ["Si", 0.5, 0.1667, 0.4975], ["Si", 0.6667, 0.5, 0.4975], ["Si", 0.8333, 0.8333, 0.4975], ["Si", 0.6667, 1.0, 0.4975], ["Si", 0.8333, 0.3333, 0.4975], ["Si", 0.0, 0.6667, 0.4975], ["Si", 0.0, 0.1667, 0.4975], ["C", 0.1667, 0.6667, 0.4835], ["C", 0.3333, 0.0, 0.4835], ["C", 0.1667, 0.1667, 0.4835], ["C", 0.3333, 0.5, 0.4835], ["C", 0.5, 0.8333, 0.4835], ["C", 0.5, 0.3333, 0.4835], ["C", 0.6667, 0.6667, 0.4835], ["C", 0.8333, 0.0, 0.4835], ["C", 0.6667, 0.1667, 0.4835], ["C", 0.8333, 0.5, 0.4835], ["C", 0.0, 0.8333, 0.4835], ["C", 0.0, 0.3333, 0.4835], ["Si", 0.1667, 0.6667, 0.4415], ["Si", 0.3333, 0.0, 0.4415], ["Si", 0.1667, 0.1667, 0.4415], ["Si", 0.3333, 0.5, 0.4415], ["Si", 0.5, 0.8333, 0.4415], ["Si", 0.5, 0.3333, 0.4415], ["Si", 0.6667, 0.6667, 0.4415], ["Si", 0.8333, 0.0, 0.4415], ["Si", 0.6667, 0.1667, 0.4415], ["Si", 0.8333, 0.5, 0.4415], ["Si", 0.0, 0.8333, 0.4415], ["Si", 0.0, 0.3333, 0.4415], ["C", 1.0, 0.5, 0.4277], ["C", 0.1667, 0.8333, 0.4277], ["C", 0.0, 0.0, 0.4277], ["C", 0.1667, 0.3333, 0.4277], ["C", 0.3333, 0.6667, 0.4277], ["C", 0.3333, 0.1667, 0.4277], ["C", 0.5, 0.5, 0.4277], ["C", 0.6667, 0.8333, 0.4277], ["C", 0.5, 1.0, 0.4277], ["C", 0.6667, 0.3333, 0.4277], ["C", 0.8333, 0.6667, 0.4277], ["C", 0.8333, 0.1667, 0.4277], ["Si", 1.0, 0.5, 0.3855], ["Si", 0.1667, 0.8333, 0.3855], ["Si", 0.0, 0.0, 0.3855], ["Si", 0.1667, 0.3333, 0.3855], ["Si", 0.3333, 0.6667, 0.3855], ["Si", 0.3333, 0.1667, 0.3855], ["Si", 0.5, 0.5, 0.3855], ["Si", 0.6667, 0.8333, 0.3855], ["Si", 0.5, 1.0, 0.3855], ["Si", 0.6667, 0.3333, 0.3855], ["Si", 0.8333, 0.6667, 0.3855], ["Si", 0.8333, 0.1667, 0.3855], ["C", 0.1667, 0.6667, 0.3715], ["C", 0.3333, 0.0, 0.3715], ["C", 0.1667, 0.1667, 0.3715], ["C", 0.3333, 0.5, 0.3715], ["C", 0.5, 0.8333, 0.3715], ["C", 0.5, 0.3333, 0.3715], ["C", 0.6667, 0.6667, 0.3715], ["C", 0.8333, 0.0, 0.3715], ["C", 0.6667, 0.1667, 0.3715], ["C", 0.8333, 0.5, 0.3715], ["C", 0.0, 0.8333, 0.3715], ["C", 0.0, 0.3333, 0.3715], ["H", 0.1667, 0.6667, 0.3477], ["H", 0.3333, 0.0, 0.3477], ["H", 0.1667, 0.1667, 0.3477], ["H", 0.3333, 0.5, 0.3477], ["H", 0.5, 0.8333, 0.3477], ["H", 0.5, 0.3333, 0.3477], ["H", 0.6667, 0.6667, 0.3477], ["H", 0.8333, 0.0, 0.3477], ["H", 0.6667, 0.1667, 0.3477], ["H", 0.8333, 0.5, 0.3477], ["H", 0.0, 0.8333, 0.3477], ["H", 0.0, 0.3333, 0.3477], ["Si", 0.9938, 0.5067, 0.9982], ["Si", 0.1754, 0.8429, 0.997], ["Si", 0.9965, 0.0044, 0.0024], ["Si", 0.1608, 0.3367, 0.0003], ["Si", 0.3367, 0.6708, 0.0003], ["Si", 0.3245, 0.1721, 0.0013], ["Si", 0.4959, 0.5005, 0.9996], ["Si", 0.6671, 0.8445, 0.0019], ["Si", 0.5022, 0.0097, 0.0027], ["Si", 0.6626, 0.3372, 0.0003], ["Si", 0.8229, 0.6748, 0.9965], ["Si", 0.8318, 0.1781, 0.9979], ["C", 0.1671, 0.6724, 0.0117], ["C", 0.3315, 0.0074, 0.0141], ["C", 0.162, 0.1714, 0.0157], ["C", 0.3302, 0.5011, 0.0137], ["C", 0.4989, 0.8395, 0.015], ["C", 0.4949, 0.3344, 0.0142], ["C", 0.6613, 0.6715, 0.0137], ["C", 0.8333, 0.0102, 0.0145], ["C", 0.6683, 0.1744, 0.0149], ["C", 0.828, 0.5088, 0.0126], ["C", 0.9995, 0.8347, 0.0111], ["C", 0.9978, 0.3414, 0.0133], ["Si", 0.1664, 0.6677, 0.055], ["Si", 0.3324, 0.0011, 0.0562], ["Si", 0.1661, 0.1677, 0.0569], ["Si", 0.3326, 0.4999, 0.0559], ["Si", 0.4998, 0.834, 0.0566], ["Si", 0.4991, 0.3332, 0.0561], ["Si", 0.666, 0.6669, 0.0558], ["Si", 0.8335, 0.0026, 0.0563], ["Si", 0.6678, 0.1684, 0.0563], ["Si", 0.8325, 0.5023, 0.0551], ["Si", 0.9998, 0.8322, 0.0549], ["Si", 0.9993, 0.3346, 0.0555], ["C", 0.1667, 0.5, 0.0699], ["C", 0.3333, 0.8333, 0.0699], ["C", 0.1667, 1.0, 0.0699], ["C", 0.3333, 0.3333, 0.0699], ["C", 0.5, 0.6667, 0.0699], ["C", 0.5, 0.1667, 0.0699], ["C", 0.6667, 0.5, 0.0699], ["C", 0.8333, 0.8333, 0.0699], ["C", 0.6667, 1.0, 0.0699], ["C", 0.8333, 0.3333, 0.0699], ["C", 0.0, 0.6667, 0.0699], ["C", 0.0, 0.1667, 0.0699], ["Si", 0.1667, 0.5, 0.112], ["Si", 0.3333, 0.8333, 0.112], ["Si", 0.1667, 1.0, 0.112], ["Si", 0.3333, 0.3333, 0.112], ["Si", 0.5, 0.6667, 0.112], ["Si", 0.5, 0.1667, 0.112], ["Si", 0.6667, 0.5, 0.112], ["Si", 0.8333, 0.8333, 0.112], ["Si", 0.6667, 1.0, 0.112], ["Si", 0.8333, 0.3333, 0.112], ["Si", 0.0, 0.6667, 0.112], ["Si", 0.0, 0.1667, 0.112], ["C", 0.1667, 0.6667, 0.126], ["C", 0.3333, 0.0, 0.126], ["C", 0.1667, 0.1667, 0.126], ["C", 0.3333, 0.5, 0.126], ["C", 0.5, 0.8333, 0.126], ["C", 0.5, 0.3333, 0.126], ["C", 0.6667, 0.6667, 0.126], ["C", 0.8333, 0.0, 0.126], ["C", 0.6667, 0.1667, 0.126], ["C", 0.8333, 0.5, 0.126], ["C", 0.0, 0.8333, 0.126], ["C", 0.0, 0.3333, 0.126], ["Si", 0.1667, 0.6667, 0.168], ["Si", 0.3333, 0.0, 0.168], ["Si", 0.1667, 0.1667, 0.168], ["Si", 0.3333, 0.5, 0.168], ["Si", 0.5, 0.8333, 0.168], ["Si", 0.5, 0.3333, 0.168], ["Si", 0.6667, 0.6667, 0.168], ["Si", 0.8333, 0.0, 0.168], ["Si", 0.6667, 0.1667, 0.168], ["Si", 0.8333, 0.5, 0.168], ["Si", 0.0, 0.8333, 0.168], ["Si", 0.0, 0.3333, 0.168], ["C", 1.0, 0.5, 0.1819], ["C", 0.1667, 0.8333, 0.1819], ["C", 0.0, 0.0, 0.1819], ["C", 0.1667, 0.3333, 0.1819], ["C", 0.3333, 0.6667, 0.1819], ["C", 0.3333, 0.1667, 0.1819], ["C", 0.5, 0.5, 0.1819], ["C", 0.6667, 0.8333, 0.1819], ["C", 0.5, 1.0, 0.1819], ["C", 0.6667, 0.3333, 0.1819], ["C", 0.8333, 0.6667, 0.1819], ["C", 0.8333, 0.1667, 0.1819], ["Si", 1.0, 0.5, 0.224], ["Si", 0.1667, 0.8333, 0.224], ["Si", 0.0, 0.0, 0.224], ["Si", 0.1667, 0.3333, 0.224], ["Si", 0.3333, 0.6667, 0.224], ["Si", 0.3333, 0.1667, 0.224], ["Si", 0.5, 0.5, 0.224], ["Si", 0.6667, 0.8333, 0.224], ["Si", 0.5, 1.0, 0.224], ["Si", 0.6667, 0.3333, 0.224], ["Si", 0.8333, 0.6667, 0.224], ["Si", 0.8333, 0.1667, 0.224], ["C", 0.1667, 0.6667, 0.238], ["C", 0.3333, 0.0, 0.238], ["C", 0.1667, 0.1667, 0.238], ["C", 0.3333, 0.5, 0.238], ["C", 0.5, 0.8333, 0.238], ["C", 0.5, 0.3333, 0.238], ["C", 0.6667, 0.6667, 0.238], ["C", 0.8333, 0.0, 0.238], ["C", 0.6667, 0.1667, 0.238], ["C", 0.8333, 0.5, 0.238], ["C", 0.0, 0.8333, 0.238], ["C", 0.0, 0.3333, 0.238], ["H", 0.1667, 0.6667, 0.2618], ["H", 0.3333, 0.0, 0.2618], ["H", 0.1667, 0.1667, 0.2618], ["H", 0.3333, 0.5, 0.2618], ["H", 0.5, 0.8333, 0.2618], ["H", 0.5, 0.3333, 0.2618], ["H", 0.6667, 0.6667, 0.2618], ["H", 0.8333, 0.0, 0.2618], ["H", 0.6667, 0.1667, 0.2618], ["H", 0.8333, 0.5, 0.2618], ["H", 0.0, 0.8333, 0.2618], ["H", 0.0, 0.3333, 0.2618], ["Si", 0.544, 0.1427, 0.7561], ["O", 0.8232, 0.634, 0.6477], ["O", 0.6841, 0.6084, 0.8593], ["O", 0.1671, 0.8416, 0.6443], ["O", 0.995, 0.4533, 0.9045], ["Si", 0.2576, 0.8248, 0.8523], ["Zr", 0.887, 0.7176, 0.8493], ["O", 0.9709, 0.5015, 0.9627], ["O", 0.088, 0.1259, 0.9154], ["O", 0.1427, 0.8797, 0.8379], ["O", 0.6504, 0.3639, 0.9091], ["O", 0.6259, 0.0539, 0.8525], ["Zr", 0.5479, 0.9382, 0.8117], ["O", 0.5633, 0.6987, 0.9242], ["O", 0.1296, 0.2318, 0.7584], ["O", 0.6391, 0.089, 0.7359], ["Zr", 0.6356, 0.6429, 0.6816], ["O", 0.4934, 0.4504, 0.6995], ["O", 0.9167, 0.5518, 0.8491], ["O", 0.8694, 0.7622, 0.8094], ["O", 0.1818, 0.6707, 0.8698], ["O", 0.506, 0.1603, 0.6959], ["O", 0.656, 0.3346, 0.6479], ["O", 0.1493, 0.3097, 0.9635], ["O", 0.5285, 0.2665, 0.8489], ["Si", 0.8554, 0.9794, 0.6717], ["O", 0.3728, 0.4727, 0.7496], ["O", 0.385, 0.4353, 0.8422], ["O", 0.2867, 0.5771, 0.9113], ["O", 0.1916, 0.6021, 0.7527], ["O", 0.9796, 0.1261, 0.6949], ["Si", 0.1336, 0.1604, 0.9503], ["Zr", 0.5698, 0.453, 0.8313], ["Zr", 0.8394, 0.4721, 0.6755], ["O", 0.1798, 0.3901, 0.7081], ["Si", 0.7907, 0.1628, 0.8647], ["O", 0.7941, 0.7249, 0.7496], ["Zr", 0.5292, 0.1498, 0.8814], ["O", 0.7076, 0.9006, 0.8196], ["O", 0.37, 0.0446, 0.7495], ["Si", 0.2818, 0.3409, 0.8693], ["O", 0.4904, 0.9818, 0.6476], ["Si", 0.044, 0.0705, 0.7726], ["O", 0.1715, 0.9123, 0.7053], ["O", 0.293, 0.1773, 0.9631], ["Si", 0.7209, 0.7797, 0.9412], ["O", 0.7942, 0.696, 0.9598], ["O", 0.0273, 0.6355, 0.6955], ["Si", 0.1186, 0.0228, 0.8405], ["Si", 0.2417, 0.0397, 0.7297], ["Si", 0.948, 0.0147, 0.8953], ["O", 0.5061, 0.0178, 0.9669], ["Si", 0.8861, 0.4353, 0.8233], ["O", 0.3669, 0.3469, 0.9001], ["Zr", 0.7236, 0.5096, 0.7634], ["O", 0.8742, 0.0148, 0.7648], ["O", 0.8519, 0.8399, 0.6922], ["O", 0.8656, 0.315, 0.6962], ["O", 0.7477, 0.428, 0.8049], ["O", 0.1829, 0.3361, 0.6433], ["Si", 0.2513, 0.3322, 0.7326], ["O", 0.0778, 0.0588, 0.8078], ["Zr", 0.8562, 0.1608, 0.7296], ["O", 0.7391, 0.1967, 0.8964], ["Zr", 0.4873, 0.3362, 0.9336], ["O", 0.0006, 0.4798, 0.6462], ["Zr", 0.4579, 0.29, 0.6745], ["O", 0.3608, 0.6717, 0.9649], ["O", 0.893, 0.1002, 0.8749], ["O", 0.5289, 0.7983, 0.7736], ["O", 0.5949, 0.3098, 0.7506], ["O", 0.8336, 0.8804, 0.9151], ["Zr", 0.5474, 0.0012, 0.6904], ["O", 0.0945, 0.9743, 0.7519], ["O", 0.8287, 0.2003, 0.962], ["O", 0.2218, 0.8715, 0.9606], ["O", 0.0067, 0.0174, 0.9661], ["O", 0.6034, 0.5633, 0.7908], ["O", 0.0223, 0.4966, 0.8009], ["O", 0.2159, 0.171, 0.8574], ["O", 0.4148, 0.103, 0.9233], ["O", 0.9338, 0.3389, 0.7537], ["O", 0.9805, 0.997, 0.6465], ["Zr", 0.8267, 0.3516, 0.9331], ["O", 0.513, 0.4993, 0.6457], ["Si", 0.1506, 0.5239, 0.8888], ["O", 0.4935, 0.4804, 0.9638], ["O", 0.3471, 0.8134, 0.8249], ["Zr", 0.7212, 0.7924, 0.7856], ["O", 0.3188, 0.1639, 0.6442], ["O", 0.9899, 0.9361, 0.8676], ["O", 0.3745, 0.8235, 0.7073], ["O", 0.7325, 0.0, 0.6936], ["O", 0.6857, 0.8674, 0.9661], ["Si", 0.0291, 0.5076, 0.7645], ["Zr", 0.3985, 0.6696, 0.7406], ["O", 0.764, 0.5604, 0.7055], ["Zr", 0.0422, 0.3175, 0.6728], ["O", 0.6539, 0.3345, 0.9641], ["Si", 0.4124, 0.7012, 0.9305], ["O", 0.5695, 0.1069, 0.7895], ["O", 0.1611, 0.3923, 0.8717], ["O", 0.9412, 0.5929, 0.7546], ["O", 0.8587, 0.156, 0.6463], ["O", 0.4151, 0.8524, 0.9222], ["O", 0.6982, 0.8407, 0.6485], ["O", 0.5427, 0.7142, 0.7084], ["Si", 0.379, 0.9572, 0.9423], ["O", 0.8635, 0.2888, 0.8398], ["Zr", 0.9508, 0.7607, 0.7188], ["Zr", 0.218, 0.7513, 0.6754], ["O", 0.3072, 0.6653, 0.6477], ["O", 0.3511, 0.9609, 0.8731], ["O", 0.282, 0.2029, 0.718]]}, "structure_after_r2scan": {"lattice_angstrom": [[9.228, 5.328, 0.0], [-9.228, 5.328, 0.0], [0.0, 0.0, 44.958]], "sites_fractional": [["Si", 0.0027, 0.4937, 0.6086], ["Si", 0.166, 0.8316, 0.6084], ["Si", 0.9976, 0.9969, 0.6099], ["Si", 0.1722, 0.3308, 0.607], ["Si", 0.3312, 0.6623, 0.6106], ["Si", 0.3292, 0.1606, 0.6083], ["Si", 0.502, 0.4976, 0.6096], ["Si", 0.6745, 0.8311, 0.6113], ["Si", 0.4986, 0.9927, 0.6106], ["Si", 0.6643, 0.3283, 0.6102], ["Si", 0.8329, 0.6576, 0.6115], ["Si", 0.839, 0.1638, 0.6098], ["C", 0.1663, 0.6636, 0.5954], ["C", 0.335, 0.9964, 0.5953], ["C", 0.1643, 0.1605, 0.5946], ["C", 0.3372, 0.5004, 0.5953], ["C", 0.5028, 0.8282, 0.5974], ["C", 0.4995, 0.3294, 0.5957], ["C", 0.6699, 0.664, 0.5965], ["C", 0.833, 0.9967, 0.5953], ["C", 0.6673, 0.1624, 0.5975], ["C", 0.8337, 0.4935, 0.5963], ["C", 0.9971, 0.8288, 0.5966], ["C", 0.0029, 0.3301, 0.5946], ["Si", 0.1665, 0.6659, 0.5535], ["Si", 0.3339, 0.9994, 0.5535], ["Si", 0.1656, 0.165, 0.5532], ["Si", 0.3345, 0.5009, 0.5535], ["Si", 0.5008, 0.8321, 0.5545], ["Si", 0.5001, 0.3328, 0.5537], ["Si", 0.6675, 0.6667, 0.5542], ["Si", 0.8329, 0.9991, 0.5537], ["Si", 0.6666, 0.1658, 0.5543], ["Si", 0.8332, 0.4989, 0.5539], ["Si", 0.9987, 0.8323, 0.5541], ["Si", 0.0002, 0.3327, 0.5532], ["C", 0.1667, 0.5, 0.5397], ["C", 0.3333, 0.8333, 0.5397], ["C", 0.1667, 1.0, 0.5397], ["C", 0.3333, 0.3333, 0.5397], ["C", 0.5, 0.6667, 0.5397], ["C", 0.5, 0.1667, 0.5397], ["C", 0.6667, 0.5, 0.5397], ["C", 0.8333, 0.8333, 0.5397], ["C", 0.6667, 1.0, 0.5397], ["C", 0.8333, 0.3333, 0.5397], ["C", 0.0, 0.6667, 0.5397], ["C", 0.0, 0.1667, 0.5397], ["Si", 0.1667, 0.5, 0.4975], ["Si", 0.3333, 0.8333, 0.4975], ["Si", 0.1667, 1.0, 0.4975], ["Si", 0.3333, 0.3333, 0.4975], ["Si", 0.5, 0.6667, 0.4975], ["Si", 0.5, 0.1667, 0.4975], ["Si", 0.6667, 0.5, 0.4975], ["Si", 0.8333, 0.8333, 0.4975], ["Si", 0.6667, 1.0, 0.4975], ["Si", 0.8333, 0.3333, 0.4975], ["Si", 0.0, 0.6667, 0.4975], ["Si", 0.0, 0.1667, 0.4975], ["C", 0.1667, 0.6667, 0.4835], ["C", 0.3333, 0.0, 0.4835], ["C", 0.1667, 0.1667, 0.4835], ["C", 0.3333, 0.5, 0.4835], ["C", 0.5, 0.8333, 0.4835], ["C", 0.5, 0.3333, 0.4835], ["C", 0.6667, 0.6667, 0.4835], ["C", 0.8333, 0.0, 0.4835], ["C", 0.6667, 0.1667, 0.4835], ["C", 0.8333, 0.5, 0.4835], ["C", 0.0, 0.8333, 0.4835], ["C", 0.0, 0.3333, 0.4835], ["Si", 0.1667, 0.6667, 0.4415], ["Si", 0.3333, 0.0, 0.4415], ["Si", 0.1667, 0.1667, 0.4415], ["Si", 0.3333, 0.5, 0.4415], ["Si", 0.5, 0.8333, 0.4415], ["Si", 0.5, 0.3333, 0.4415], ["Si", 0.6667, 0.6667, 0.4415], ["Si", 0.8333, 0.0, 0.4415], ["Si", 0.6667, 0.1667, 0.4415], ["Si", 0.8333, 0.5, 0.4415], ["Si", 0.0, 0.8333, 0.4415], ["Si", 0.0, 0.3333, 0.4415], ["C", 1.0, 0.5, 0.4277], ["C", 0.1667, 0.8333, 0.4277], ["C", 0.0, 0.0, 0.4277], ["C", 0.1667, 0.3333, 0.4277], ["C", 0.3333, 0.6667, 0.4277], ["C", 0.3333, 0.1667, 0.4277], ["C", 0.5, 0.5, 0.4277], ["C", 0.6667, 0.8333, 0.4277], ["C", 0.5, 1.0, 0.4277], ["C", 0.6667, 0.3333, 0.4277], ["C", 0.8333, 0.6667, 0.4277], ["C", 0.8333, 0.1667, 0.4277], ["Si", 1.0, 0.5, 0.3855], ["Si", 0.1667, 0.8333, 0.3855], ["Si", 0.0, 0.0, 0.3855], ["Si", 0.1667, 0.3333, 0.3855], ["Si", 0.3333, 0.6667, 0.3855], ["Si", 0.3333, 0.1667, 0.3855], ["Si", 0.5, 0.5, 0.3855], ["Si", 0.6667, 0.8333, 0.3855], ["Si", 0.5, 1.0, 0.3855], ["Si", 0.6667, 0.3333, 0.3855], ["Si", 0.8333, 0.6667, 0.3855], ["Si", 0.8333, 0.1667, 0.3855], ["C", 0.1667, 0.6667, 0.3715], ["C", 0.3333, 0.0, 0.3715], ["C", 0.1667, 0.1667, 0.3715], ["C", 0.3333, 0.5, 0.3715], ["C", 0.5, 0.8333, 0.3715], ["C", 0.5, 0.3333, 0.3715], ["C", 0.6667, 0.6667, 0.3715], ["C", 0.8333, 0.0, 0.3715], ["C", 0.6667, 0.1667, 0.3715], ["C", 0.8333, 0.5, 0.3715], ["C", 0.0, 0.8333, 0.3715], ["C", 0.0, 0.3333, 0.3715], ["H", 0.1667, 0.6667, 0.3477], ["H", 0.3333, 0.0, 0.3477], ["H", 0.1667, 0.1667, 0.3477], ["H", 0.3333, 0.5, 0.3477], ["H", 0.5, 0.8333, 0.3477], ["H", 0.5, 0.3333, 0.3477], ["H", 0.6667, 0.6667, 0.3477], ["H", 0.8333, 0.0, 0.3477], ["H", 0.6667, 0.1667, 0.3477], ["H", 0.8333, 0.5, 0.3477], ["H", 0.0, 0.8333, 0.3477], ["H", 0.0, 0.3333, 0.3477], ["Si", 0.9957, 0.5047, 0.9981], ["Si", 0.1769, 0.8408, 0.997], ["Si", 0.9982, 0.0026, 0.0022], ["Si", 0.1624, 0.3346, 0.0003], ["Si", 0.3385, 0.6688, 0.0002], ["Si", 0.3268, 0.1701, 0.0014], ["Si", 0.4976, 0.4984, 0.9993], ["Si", 0.6688, 0.8424, 0.0018], ["Si", 0.5032, 0.007, 0.0026], ["Si", 0.6646, 0.3352, 0.0003], ["Si", 0.8251, 0.6729, 0.9968], ["Si", 0.8331, 0.175, 0.9982], ["C", 0.1686, 0.6705, 0.0115], ["C", 0.3329, 0.0056, 0.0141], ["C", 0.1637, 0.1696, 0.0156], ["C", 0.3317, 0.4992, 0.0135], ["C", 0.5004, 0.8376, 0.0149], ["C", 0.497, 0.3331, 0.0141], ["C", 0.6627, 0.6698, 0.0135], ["C", 0.8348, 0.0079, 0.0145], ["C", 0.6691, 0.1721, 0.0148], ["C", 0.83, 0.5072, 0.0125], ["C", 0.0012, 0.8334, 0.0111], ["C", 0.9993, 0.3395, 0.0132], ["Si", 0.1667, 0.6673, 0.0549], ["Si", 0.3327, 0.0009, 0.0561], ["Si", 0.1663, 0.1674, 0.0568], ["Si", 0.3328, 0.4994, 0.0558], ["Si", 0.5001, 0.8337, 0.0565], ["Si", 0.4993, 0.3328, 0.0561], ["Si", 0.6659, 0.6665, 0.0557], ["Si", 0.8337, 0.0023, 0.0562], ["Si", 0.6679, 0.1679, 0.0562], ["Si", 0.8327, 0.5019, 0.0551], ["Si", 0.0002, 0.8319, 0.055], ["Si", 0.9996, 0.3343, 0.0554], ["C", 0.1667, 0.5, 0.0699], ["C", 0.3333, 0.8333, 0.0699], ["C", 0.1667, 1.0, 0.0699], ["C", 0.3333, 0.3333, 0.0699], ["C", 0.5, 0.6667, 0.0699], ["C", 0.5, 0.1667, 0.0699], ["C", 0.6667, 0.5, 0.0699], ["C", 0.8333, 0.8333, 0.0699], ["C", 0.6667, 1.0, 0.0699], ["C", 0.8333, 0.3333, 0.0699], ["C", 0.0, 0.6667, 0.0699], ["C", 0.0, 0.1667, 0.0699], ["Si", 0.1667, 0.5, 0.112], ["Si", 0.3333, 0.8333, 0.112], ["Si", 0.1667, 1.0, 0.112], ["Si", 0.3333, 0.3333, 0.112], ["Si", 0.5, 0.6667, 0.112], ["Si", 0.5, 0.1667, 0.112], ["Si", 0.6667, 0.5, 0.112], ["Si", 0.8333, 0.8333, 0.112], ["Si", 0.6667, 1.0, 0.112], ["Si", 0.8333, 0.3333, 0.112], ["Si", 0.0, 0.6667, 0.112], ["Si", 0.0, 0.1667, 0.112], ["C", 0.1667, 0.6667, 0.126], ["C", 0.3333, 0.0, 0.126], ["C", 0.1667, 0.1667, 0.126], ["C", 0.3333, 0.5, 0.126], ["C", 0.5, 0.8333, 0.126], ["C", 0.5, 0.3333, 0.126], ["C", 0.6667, 0.6667, 0.126], ["C", 0.8333, 0.0, 0.126], ["C", 0.6667, 0.1667, 0.126], ["C", 0.8333, 0.5, 0.126], ["C", 0.0, 0.8333, 0.126], ["C", 0.0, 0.3333, 0.126], ["Si", 0.1667, 0.6667, 0.168], ["Si", 0.3333, 0.0, 0.168], ["Si", 0.1667, 0.1667, 0.168], ["Si", 0.3333, 0.5, 0.168], ["Si", 0.5, 0.8333, 0.168], ["Si", 0.5, 0.3333, 0.168], ["Si", 0.6667, 0.6667, 0.168], ["Si", 0.8333, 0.0, 0.168], ["Si", 0.6667, 0.1667, 0.168], ["Si", 0.8333, 0.5, 0.168], ["Si", 0.0, 0.8333, 0.168], ["Si", 0.0, 0.3333, 0.168], ["C", 1.0, 0.5, 0.1819], ["C", 0.1667, 0.8333, 0.1819], ["C", 0.0, 0.0, 0.1819], ["C", 0.1667, 0.3333, 0.1819], ["C", 0.3333, 0.6667, 0.1819], ["C", 0.3333, 0.1667, 0.1819], ["C", 0.5, 0.5, 0.1819], ["C", 0.6667, 0.8333, 0.1819], ["C", 0.5, 1.0, 0.1819], ["C", 0.6667, 0.3333, 0.1819], ["C", 0.8333, 0.6667, 0.1819], ["C", 0.8333, 0.1667, 0.1819], ["Si", 1.0, 0.5, 0.224], ["Si", 0.1667, 0.8333, 0.224], ["Si", 0.0, 0.0, 0.224], ["Si", 0.1667, 0.3333, 0.224], ["Si", 0.3333, 0.6667, 0.224], ["Si", 0.3333, 0.1667, 0.224], ["Si", 0.5, 0.5, 0.224], ["Si", 0.6667, 0.8333, 0.224], ["Si", 0.5, 1.0, 0.224], ["Si", 0.6667, 0.3333, 0.224], ["Si", 0.8333, 0.6667, 0.224], ["Si", 0.8333, 0.1667, 0.224], ["C", 0.1667, 0.6667, 0.238], ["C", 0.3333, 0.0, 0.238], ["C", 0.1667, 0.1667, 0.238], ["C", 0.3333, 0.5, 0.238], ["C", 0.5, 0.8333, 0.238], ["C", 0.5, 0.3333, 0.238], ["C", 0.6667, 0.6667, 0.238], ["C", 0.8333, 0.0, 0.238], ["C", 0.6667, 0.1667, 0.238], ["C", 0.8333, 0.5, 0.238], ["C", 0.0, 0.8333, 0.238], ["C", 0.0, 0.3333, 0.238], ["H", 0.1667, 0.6667, 0.2618], ["H", 0.3333, 0.0, 0.2618], ["H", 0.1667, 0.1667, 0.2618], ["H", 0.3333, 0.5, 0.2618], ["H", 0.5, 0.8333, 0.2618], ["H", 0.5, 0.3333, 0.2618], ["H", 0.6667, 0.6667, 0.2618], ["H", 0.8333, 0.0, 0.2618], ["H", 0.6667, 0.1667, 0.2618], ["H", 0.8333, 0.5, 0.2618], ["H", 0.0, 0.8333, 0.2618], ["H", 0.0, 0.3333, 0.2618], ["Si", 0.5568, 0.1314, 0.7561], ["O", 0.8217, 0.6281, 0.648], ["O", 0.7011, 0.5957, 0.8606], ["O", 0.1664, 0.8343, 0.6445], ["O", 0.0051, 0.4437, 0.9047], ["Si", 0.2713, 0.8181, 0.8526], ["Zr", 0.9044, 0.7072, 0.851], ["O", 0.9741, 0.4988, 0.9624], ["O", 0.0972, 0.1227, 0.9153], ["O", 0.1574, 0.8738, 0.8382], ["O", 0.6559, 0.3517, 0.909], ["O", 0.6377, 0.0457, 0.8526], ["Zr", 0.5608, 0.9261, 0.8122], ["O", 0.5705, 0.6988, 0.9239], ["O", 0.1525, 0.2278, 0.7601], ["O", 0.648, 0.0763, 0.7353], ["Zr", 0.6476, 0.6324, 0.6803], ["O", 0.5196, 0.4416, 0.6995], ["O", 0.9307, 0.5396, 0.8482], ["O", 0.8819, 0.7518, 0.8116], ["O", 0.1907, 0.6658, 0.8708], ["O", 0.5098, 0.146, 0.696], ["O", 0.6596, 0.3304, 0.6481], ["O", 0.1515, 0.3064, 0.9633], ["O", 0.5433, 0.2587, 0.8486], ["Si", 0.8635, 0.9651, 0.6728], ["O", 0.3899, 0.4682, 0.7477], ["O", 0.4036, 0.4304, 0.842], ["O", 0.296, 0.5706, 0.9114], ["O", 0.2066, 0.5927, 0.7517], ["O", 0.9869, 0.1168, 0.6952], ["Si", 0.1387, 0.1582, 0.9504], ["Zr", 0.5884, 0.4469, 0.8312], ["Zr", 0.8464, 0.4639, 0.6757], ["O", 0.187, 0.375, 0.7079], ["Si", 0.8029, 0.155, 0.8643], ["O", 0.8165, 0.7219, 0.7509], ["Zr", 0.5426, 0.1446, 0.8817], ["O", 0.7226, 0.892, 0.8201], ["O", 0.382, 0.0363, 0.7502], ["Si", 0.2962, 0.3379, 0.8686], ["O", 0.4908, 0.9763, 0.6473], ["Si", 0.0598, 0.0649, 0.773], ["O", 0.1864, 0.9065, 0.7055], ["O", 0.2974, 0.1749, 0.9631], ["Si", 0.7273, 0.778, 0.9413], ["O", 0.7985, 0.6929, 0.9598], ["O", 0.0389, 0.629, 0.695], ["Si", 0.1324, 0.0159, 0.841], ["Si", 0.2566, 0.0337, 0.7299], ["Si", 0.9591, 0.0083, 0.8953], ["O", 0.5071, 0.0135, 0.9668], ["Si", 0.9004, 0.4247, 0.8221], ["O", 0.3779, 0.3432, 0.8998], ["Zr", 0.7378, 0.5008, 0.7621], ["O", 0.8907, 0.0097, 0.7651], ["O", 0.865, 0.8308, 0.6923], ["O", 0.8716, 0.3087, 0.6968], ["O", 0.7635, 0.4179, 0.8035], ["O", 0.1852, 0.3348, 0.6428], ["Si", 0.2627, 0.3245, 0.7326], ["O", 0.0901, 0.0486, 0.8081], ["Zr", 0.8652, 0.1501, 0.7295], ["O", 0.7536, 0.1916, 0.8959], ["Zr", 0.4941, 0.3305, 0.934], ["O", 0.0041, 0.4784, 0.646], ["Zr", 0.4621, 0.276, 0.6744], ["O", 0.3654, 0.6683, 0.9649], ["O", 0.9051, 0.0912, 0.8738], ["O", 0.5464, 0.7893, 0.7738], ["O", 0.6091, 0.2987, 0.7506], ["O", 0.8418, 0.8758, 0.915], ["Zr", 0.5573, 0.9917, 0.6892], ["O", 0.1098, 0.969, 0.752], ["O", 0.8316, 0.1948, 0.962], ["O", 0.2232, 0.868, 0.9605], ["O", 0.0104, 0.0158, 0.9659], ["O", 0.6198, 0.555, 0.7904], ["O", 0.0388, 0.4855, 0.8002], ["O", 0.2281, 0.167, 0.8572], ["O", 0.418, 0.0967, 0.9228], ["O", 0.9512, 0.3286, 0.7534], ["O", 0.9843, 0.9992, 0.6462], ["Zr", 0.8342, 0.3455, 0.9335], ["O", 0.5113, 0.4956, 0.6459], ["Si", 0.1605, 0.517, 0.8889], ["O", 0.4974, 0.4768, 0.9634], ["O", 0.3593, 0.8014, 0.8255], ["Zr", 0.7374, 0.7839, 0.7862], ["O", 0.3196, 0.1577, 0.6442], ["O", 0.0059, 0.93, 0.8685], ["O", 0.3877, 0.8142, 0.7064], ["O", 0.7426, 0.9913, 0.6933], ["O", 0.691, 0.8656, 0.9658], ["Si", 0.045, 0.498, 0.7639], ["Zr", 0.4159, 0.6661, 0.7398], ["O", 0.7823, 0.5586, 0.7069], ["Zr", 0.0449, 0.3082, 0.6724], ["O", 0.6584, 0.331, 0.964], ["Si", 0.418, 0.6975, 0.9307], ["O", 0.583, 0.0935, 0.7894], ["O", 0.1759, 0.3902, 0.8707], ["O", 0.9559, 0.5822, 0.7543], ["O", 0.8621, 0.1673, 0.6458], ["O", 0.4169, 0.8467, 0.9222], ["O", 0.705, 0.835, 0.6486], ["O", 0.5588, 0.7061, 0.7081], ["Si", 0.3803, 0.9517, 0.9423], ["O", 0.8755, 0.2774, 0.8387], ["Zr", 0.9674, 0.7542, 0.7193], ["Zr", 0.2277, 0.748, 0.6746], ["O", 0.3119, 0.6607, 0.647], ["O", 0.3657, 0.9562, 0.8727], ["O", 0.2954, 0.1962, 0.718]]}, "definitions": "The barrier for holes is the channel's valence edge less the insulator's, and that for electrons is the insulator's conduction edge less the channel's. By our own rule, the glass's valence edge passes over one filled level for every 20 anions, which in oxides usually puts it 0.2 to 0.7 eV under the highest, and with nitrogen can put it further. Its conduction edge passes over up to as many empty levels that are spread over fewer than ten atoms.", "run_times": ["r²SCAN and HSE06 on the channel's crystal (8 atoms): 8 s on 16 vCPUs (Intel Xeon).", "melt, quench and vibrations of the glass with PET-MAD, 6 runs (108 atoms): 3,154 to 3,234 s each on 4 vCPUs (AMD EPYC).", "r²SCAN relaxation of the glass in the DFT code, 6 runs (108 atoms): 109 to 678 s each on 16 vCPUs (AMD EPYC, Intel Xeon).", "levels of the glass in the DFT code, once with HSE06 and twice with dielectric-dependent PBE0, 6 runs (108 atoms): 219 to 726 s each on 16 vCPUs (AMD EPYC, Intel Xeon).", "melt and quench of the insulator on the channel with PET-MAD, 10 runs (282 atoms): 818 to 1,541 s each on 16 vCPUs (AMD EPYC, Intel Xeon).", "r²SCAN relaxation of the stack in the DFT code, 10 runs (378 atoms): 175 to 393 s each on 16 vCPUs (AMD EPYC, Intel Xeon)."]}